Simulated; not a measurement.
{"title": "the dangling bond of (*Si)₃Si• taking F from XeF₂, on Si(111), with one F on each top Si atom", "sort": "a dangling bond's halogenation", "process": "chemical etching, by neutral molecules or atoms in a vacuum, with no ions, light or solvent", "equation": "(*Si)₃Si• + XeF₂(g) → (*Si)₃SiF + XeF(g)", "notation": "A star marks an atom that is bound to the rest of the solid, a dot a dangling bond, and (g) one molecule or atom in the gas.", "surface": "Si(111), with one F on each top Si atom. On the reacting Si atom, F was taken off, which leaves a dangling bond.", "molecules": ["XeF₂, xenon difluoride"], "series": [{"series": "A dangling bond takes a halogen from a molecule (the surface: Si(111), with one F on each top Si atom; the site: 1; the atom's end groups: none; the atom's bonds to the solid: 3)", "what_changes": "the etchant", "here": "XeF₂"}, {"series": "A dangling bond takes a halogen from a molecule (the etchant: XeF₂; the atom's end groups: none; the atom's bonds to the solid: 3)", "what_changes": "the surface and its site", "here": "Si(111), with one F on each top Si atom; site 1; (*Si)₃Si"}], "method": {"slab": "The slab was cut from the bulk crystal, with 3 bilayers and an H-capped back. The lowest bilayer and its H are held. For this record DFT relaxed all but the 27 held atoms of the slab's 71 (Si₅₄H₉F₈), in a periodic cell of 11.53 by 11.53 Å at 120° (1.15 nm²) that is 27.5 Å high.", "dft": "Plane-wave PAW DFT, with a cutoff of 570 eV (around which the plane waves fade out), a 2×2 mesh of k-points shifted from Γ by 0.5 and 0.5 of a step, Gaussian smearing of 0.01 eV and a dipole correction. Each gas is one molecule in a box, at the same cutoff. Structures were converged on r²SCAN+rVV10's own forces, to 0.03 eV/Å unless a doubt says otherwise, by our optimiser, in which a learned potential only chooses the next point. Each energy is then a single point with a search for lower electronic states, magnetic ones included. The values in HSE06-D3(BJ), rev-vdW-DF2 and RPBE are such single points on r²SCAN+rVV10's structures, and not those methods' own minima or saddles. RPBE has no dispersion term, so can put a state that dispersion binds, as it does a large adsorbed molecule, far too high.", "search": "Paths were searched with the potential PET-MAD (PET-MAD-S 1.6, learned from r²SCAN without spin), with D3(BJ) added. From 1 choice of reacting atoms it relaxed 107 poses with the bonds half made, tried to climb from 15 of them to saddles, and drove the bonds from 10 other starts, and found 11 paths, repeats included. One of the lowest paths was then tried in DFT. A lower path, or another reaction altogether, may exist. Any barrier between the gas and the path's start wasn't searched for in DFT. Beside those counts, a second search from 30 new starts, with another learned potential, offered DFT no further path. The lowest product was also sought by a second search, from new starts.", "clusters": "A value “on a cluster” is the slab's in HSE06-D3(BJ), plus the named method's less HSE06-D3(BJ)'s on H9F2Si4Xe, which is cut from each structure around the reacting atoms, with H on its 9 cut bonds. A gas is its own cluster. Those runs are the DFT code's, all-electron and scalar-relativistic, with the functionals in x2c-TZVPPall with added diffuse functions, and with no counterpoise correction. CCSD(T) is on restricted Hartree–Fock orbitals, with a frozen core and frozen natural orbitals, in x2c-TZVPPall, and MP2 adds the step to x2c-QZVPPall with diffuse functions, without extrapolating. Whatever the cluster leaves out, such as most of a molecule's binding by dispersion, stays the hybrid's. As a test of the cut, the change from r²SCAN+rVV10 to HSE06-D3(BJ) in the reaction energy differs by 0.10 eV between cluster and slab, or 3% of that value.", "zero_point_terms": "They are harmonic, from the vibrations of 7 atoms at and around the reacting bonds, with all the others held.", "warnings": "The optimiser's points go through the program's interface for dynamics, which can warn of a trajectory's energy whenever the search jumps to an unrelated structure. A real change of electronic state at a given structure shows against its single point, and is then listed as a doubt."}, "known_errors": ["For five abstractions of H from silanes and germane by H or Br atoms in the gas, whose measured activation energies are 0.03 to 0.22 eV, r²SCAN+rVV10 and HSE06-D3(BJ) gave no barrier, and CCSD(T) on r²SCAN+rVV10's paths was 67% too low, so all missed our mark.", "In a random 44 steps with a whole barrier, a harder search from another seed moved that by a mean 0.04 eV (3%), and lowered no highest saddle by over 0.05 eV, but in two it found only a barrier 0.3 or 0.5 eV (5 or 48%) higher. Of eight with a partial or stray path, it lowered one by 1.05 eV (75% of those barriers' mean). Of 11 with no barrier, it gave a saddle in one. ", "Energies are electronic ones, extrapolated to no smearing, with no zero-point, thermal or entropy terms and no spin–orbit coupling. They hold for this slab and coverage, and the slab's size wasn't varied for this case."], "doubts": ["Semilocal DFT spreads an unpaired electron too widely, which usually lowers a radical's barriers, and can remove them.", "The full, ordered layer is an idealised ending."], "reacting_bonds": {"mechanism_searched": "The reacting Si atom takes F from the molecule, whose rest leaves as a radical.", "site_and_mechanism": "directly", "bonds_to_form": ["Si46–F73"], "bonds_to_break": ["F73–Xe72"]}, "outcome": "No barrier was found along this path. DFT followed it downhill to the reacted state. It starts 0.20 eV below the reactants apart, with the gas's nearest atom 3.4 Å from one of the surface's. The gas can also stay whole, as the adsorbed complex, and the barrier from that is unknown. The step's largest rise is from the path's end to the products apart.", "values": [{"quantity": "barrier from the path's start to its end", "definition": "No saddle was found, in r²SCAN+rVV10. The other methods didn't test that.", "eV": {"r²SCAN+rVV10": 0.0}}, {"quantity": "largest rise", "definition": "Each method's own largest rise from one state to a later one, between the reactants and the products, among the states that it calculated. In r²SCAN+rVV10 it's from the path's end to the products apart.", "eV": {"r²SCAN+rVV10": 0.1, "CCSD(T) on a cluster": 0.11, "HSE06-D3(BJ)": 0.14, "rev-vdW-DF2": 0.08, "RPBE": 0.0, "ωB97M-V on a cluster": 0.12}, "agreement": "The slab's 3 methods with dispersion span 0.06 eV.", "zero_point_term_to_add_eV": {"r²SCAN+rVV10": 0.0}}, {"quantity": "adsorption energy", "definition": "The energy of the adsorbed complex less that of the reactants apart. It's negative where the gas binds, before it reacts. Only places near the reacting sites were searched.", "eV": {"r²SCAN+rVV10": -0.26, "CCSD(T) on a cluster": -0.16, "HSE06-D3(BJ)": -0.18, "rev-vdW-DF2": -0.17, "RPBE": 0.29, "ωB97M-V on a cluster": -0.17}, "agreement": "The slab's 3 methods with dispersion agree on the sign, and span 0.09 eV, or 35% of r²SCAN+rVV10's value. RPBE, without dispersion, has the opposite sign to r²SCAN+rVV10.", "zero_point_term_to_add_eV": {"r²SCAN+rVV10": 0.02}}, {"quantity": "reaction energy", "definition": "The energy of the products apart less that of the reactants apart. It's negative where the step releases energy. The surface after was relaxed from this path's end, and may not be in its lowest form.", "eV": {"r²SCAN+rVV10": -3.15, "CCSD(T) on a cluster": -3.09, "HSE06-D3(BJ)": -3.14, "rev-vdW-DF2": -2.9, "RPBE": -2.86, "ωB97M-V on a cluster": -3.37}, "agreement": "The slab's 3 methods with dispersion agree on the sign, and span 0.25 eV, or 8% of r²SCAN+rVV10's value. RPBE, without dispersion, has the same sign as r²SCAN+rVV10.", "zero_point_term_to_add_eV": {"r²SCAN+rVV10": 0.0}}, {"quantity": "reaction energy before anything leaves", "definition": "The energy of the path's end less that of the reactants apart.", "eV": {"r²SCAN+rVV10": -3.25, "CCSD(T) on a cluster": -3.2, "HSE06-D3(BJ)": -3.28, "rev-vdW-DF2": -2.99, "RPBE": -2.8, "ωB97M-V on a cluster": -3.49}, "agreement": "The slab's 3 methods with dispersion agree on the sign, and span 0.29 eV, or 9% of r²SCAN+rVV10's value. RPBE, without dispersion, has the same sign as r²SCAN+rVV10.", "zero_point_term_to_add_eV": {"r²SCAN+rVV10": 0.0}}, {"quantity": "desorption energy of what leaves", "definition": "The energy of the products apart less that of the path's end. It includes the surface's relaxation afterwards, and no barrier to it was searched for.", "eV": {"r²SCAN+rVV10": 0.1, "CCSD(T) on a cluster": 0.11, "HSE06-D3(BJ)": 0.14, "rev-vdW-DF2": 0.08, "RPBE": -0.06, "ωB97M-V on a cluster": 0.12}, "agreement": "The slab's 3 methods with dispersion agree on the sign, and span 0.06 eV. RPBE, without dispersion, has the opposite sign to r²SCAN+rVV10.", "zero_point_term_to_add_eV": {"r²SCAN+rVV10": 0.0}}], "notes": ["A separate search over sites and conformers found no product of this equation alone that lies more than 0.05 eV below this path's."], "states": {"about": "All of these are r²SCAN+rVV10's, unless a key names another method. An atom's number is its place in the cell, and a bonded neighbour is any atom within about 1.3 times the sum of the covalent radii, which at a saddle can be a mere contact. Energies count from the surface before the step, with any arriving gas far away. Bader's charges are left out where their basins were doubtful, and on a slab with covalent bonds between like atoms, where their signs can mislead. Löwdin's are on another scale, and are too positive by the electrons that their orbitals miss, as their mean shows. Atoms' moments are Hirshfeld's. A slab's gap and edges are those of the whole thin slab at its k-points, surface states and underside included, so they aren't the material's own. Those points omit Γ, so they can overstate even the slab's gap, and serve only to compare states. Where a molecule has no bound empty level, its LUMO is a state of its box. The dipole is the whole cell's, and is positive where its positive end is on top.", "in_order": [{"state": "the surface before the step", "is": "a minimum", "bonded_neighbours_Å": {"Si46": "Si45 2.32, Si43 2.32, Si37 2.33"}, "loewdin_charges_e": {"Si46": 0.08, "mean of all atoms": 0.05}, "moments_muB": {"cell": 1.0, "Si46": 0.6}, "gap_eV": {"r²SCAN+rVV10": 1.18, "HSE06-D3(BJ)": 1.57}, "band_edges_from_the_vacuum_eV": {"r²SCAN+rVV10": {"highest_filled": -6.63, "lowest_empty": -5.45}, "HSE06-D3(BJ)": {"highest_filled": -6.97, "lowest_empty": -5.4}}, "dipole_e_Å": -1.08}, {"state": "the arriving gas", "is": "a molecule of XeF₂", "lengths_Å": {"F73–Xe72": 1.99}, "bonded_neighbours_Å": {"Xe72": "F73 1.99, F74 1.99", "F73": "Xe72 1.99"}, "loewdin_charges_e": {"Xe72": 1.22, "F73": -0.52, "mean of all atoms": 0.06}, "homo_lumo_gap_eV": {"r²SCAN+rVV10": 4.71, "HSE06-D3(BJ)": 6.02}}, {"state": "the adsorbed complex", "is": "a minimum off the path, the lowest that was found with the gas whole, which may lie at another site", "energy_eV": -0.26, "lengths_Å": {"F73–Xe72": 1.98, "F74–Si42": 2.73, "F74–Si51": 3.07}, "bonded_neighbours_Å": {"Si42": "Si52 2.36, Si54 2.36, Si51 2.36, Si36 2.42", "Si51": "F68 1.61, Si38 2.34, Si39 2.34, Si42 2.36", "Xe72": "F73 1.98, F74 2.03", "F73": "Xe72 1.98", "F74": "Xe72 2.03"}, "loewdin_charges_e": {"Si42": -0.04, "Si51": 0.73, "Xe72": 1.23, "F73": -0.5, "F74": -0.53, "mean of all atoms": 0.05}, "moments_muB": {"cell": 1.0, "Si46": 0.6}, "gap_eV": {"r²SCAN+rVV10": 1.14, "HSE06-D3(BJ)": 1.55}, "dipole_e_Å": -0.88}, {"state": "the path's start", "is": "no minimum, but the point from which DFT's free relaxation began, as the potential's search placed it", "energy_eV": -0.2, "lengths_Å": {"Si46–F73": 3.41, "F73–Xe72": 2.01}}, {"state": "the path's end", "is": "a minimum", "energy_eV": -3.25, "lengths_Å": {"Si46–F73": 1.61, "F73–Xe72": 3.46}, "bonded_neighbours_Å": {"Si46": "F73 1.61, Si37 2.34, Si45 2.34, Si43 2.35", "Xe72": "F74 2.33", "F73": "Si46 1.61"}, "loewdin_charges_e": {"Si46": 0.73, "Xe72": 0.39, "F73": -0.46, "mean of all atoms": 0.05}, "moments_muB": {"cell": 1.0, "F74": 0.62, "Xe72": 0.37}, "gap_eV": {"r²SCAN+rVV10": 1.2, "HSE06-D3(BJ)": 1.73}, "dipole_e_Å": -1.65}, {"state": "the surface after the step", "is": "a minimum", "lengths_Å": {"Si46–F73": 1.6}, "bonded_neighbours_Å": {"Si46": "F73 1.60, Si37 2.34, Si45 2.34, Si43 2.35", "F73": "Si46 1.60"}, "loewdin_charges_e": {"Si46": 0.73, "F73": -0.46, "mean of all atoms": 0.05}, "gap_eV": {"r²SCAN+rVV10": 1.29, "HSE06-D3(BJ)": 1.73}, "band_edges_from_the_vacuum_eV": {"r²SCAN+rVV10": {"highest_filled": -6.8, "lowest_empty": -5.51}, "HSE06-D3(BJ)": {"highest_filled": -7.18, "lowest_empty": -5.45}}, "dipole_e_Å": -1.21}, {"state": "the leaving gas", "is": "a molecule of XeF", "bonded_neighbours_Å": {"Xe72": "F74 2.33"}, "loewdin_charges_e": {"Xe72": 0.39, "mean of all atoms": 0.02}, "moments_muB": {"molecule": 1.0, "F74": 0.61, "Xe72": 0.39}, "homo_lumo_gap_eV": {"r²SCAN+rVV10": 2.29, "HSE06-D3(BJ)": 3.5}}]}, "structures": {"about": "Positions in Å of the reacting groups and the atoms that hold them, with the vacuum along +z. The minima and saddles are r²SCAN+rVV10's. The slab is periodic in its plane, so two bonded atoms may be printed a cell apart.", "the path's start": "Si37 5.76 5.54 13.79; Si43 1.92 5.54 13.79; Si45 3.84 2.23 13.78; Si46 3.84 4.44 14.51; Xe72 3.93 3.44 19.41; F73 3.25 4.53 17.86; F74 4.60 2.38 20.95", "the path's end": "Si37 5.77 5.55 13.77; Si43 1.92 5.55 13.77; Si45 3.84 2.22 13.77; Si46 3.84 4.44 14.52; Xe72 3.86 2.40 18.92; F73 3.84 4.44 16.13; F74 3.57 1.21 20.91"}, "run_times": ["r²SCAN+rVV10 relaxation, with the learned potential PET-MAD choosing the steps, 7 runs (71 to 74 atoms): 96 to 322 s each on 16 vCPUs (AMD EPYC, Intel Xeon).", "r²SCAN+rVV10 single point, with a search for lower electronic states, 9 runs (71 to 74 atoms): 81 to 1,362 s each on 16 vCPUs (AMD EPYC, AMD EPYC 9R45, Intel Xeon).", "search for the step's paths with the learned potential PET-MAD and D3(BJ) (74 atoms): 940 s on 16 vCPUs (AMD EPYC).", "starts for a second search with the learned potential PET-MAD and D3(BJ) (74 atoms): 136 s on 8 vCPUs (AMD EPYC).", "searches for saddles and their ends with a learned potential, and not DFT (74 atoms): 23 s on one shared H100.", "r²SCAN+rVV10 relaxation of a molecule in the DFT code, with the learned potential PET-MAD choosing the steps, 3 runs (2 to 3 atoms): 23 to 135 s each on 8 vCPUs (AMD EPYC, Intel Xeon).", "r²SCAN+rVV10 single point of a molecule in the DFT code, with a search for lower electronic states, 3 runs (2 to 3 atoms): 21 to 83 s each on 8 vCPUs (AMD EPYC, Intel Xeon).", "r²SCAN+rVV10 search for saddles and their ends in the DFT code, with the learned potential PET-MAD choosing the steps (74 atoms): 437 s on 16 vCPUs (AMD EPYC).", "search for the lowest product with the learned potential PET-MAD and D3(BJ) (74 atoms): 73 s on 16 vCPUs (AMD EPYC).", "first guesses at the step's saddles with the learned potential PET-MAD and D3(BJ) (74 atoms): 198 s on 16 vCPUs (AMD EPYC).", "relaxations with a learned potential, and not DFT (72 atoms): 10 s on one shared H100.", "checks of the proposed structures with the learned potential PET-MAD and D3(BJ) (74 atoms): 23 s on 8 vCPUs (AMD EPYC).", "rev-vdW-DF2 single point of a molecule in the DFT code, with a search for lower electronic states, 2 runs (2 to 3 atoms): 26 s each on 8 vCPUs (Intel Xeon).", "RPBE single point of a molecule in the DFT code, with a search for lower electronic states, 2 runs (2 to 3 atoms): 15 s each on 8 vCPUs (Intel Xeon).", "HSE06-D3(BJ) single point of a molecule in the DFT code, with a search for lower electronic states, 2 runs (2 to 3 atoms): 21 to 72 s each on 8 vCPUs (Intel Xeon).", "rev-vdW-DF2 single point, with a search for lower electronic states (71 atoms): 54 s on 16 vCPUs (AMD EPYC).", "RPBE single point, with a search for lower electronic states (71 atoms): 51 s on 16 vCPUs (AMD EPYC).", "HSE06-D3(BJ) single point, with a search for lower electronic states (71 atoms): 17 s on one H200.", "rev-vdW-DF2 single points on 3 structures in the DFT code, with a search for lower electronic states (74 atoms): 200 s on 16 vCPUs (AMD EPYC).", "RPBE single points on 3 structures in the DFT code, with a search for lower electronic states (74 atoms): 332 s on 16 vCPUs (AMD EPYC).", "HSE06-D3(BJ) single points on 3 structures in the DFT code, with a search for lower electronic states (74 atoms): 1,826 s on 16 vCPUs (Intel Xeon).", "r²SCAN+rVV10 force constants by finite differences in the DFT code, 4 runs (71 to 74 atoms): 317 to 2,318 s each on 16 vCPUs (AMD EPYC, Intel Xeon, Intel Xeon 6975P-C).", "r²SCAN+rVV10 force constants by finite differences in the DFT code, 2 runs (2 to 3 atoms): 111 to 225 s each on 8 vCPUs (Intel Xeon).", "single points of a molecule or a capped cluster in HSE06-D3(BJ), ωB97M-V, r²SCAN+rVV10, in a triple-zeta basis, in the DFT code, 6 runs (2 to 16 atoms): 8 to 77 s each on 8 vCPUs (AMD EPYC, Intel Xeon).", "CCSD(T) of a molecule or a capped cluster in a triple-zeta basis, with MP2 in a quadruple-zeta one, in the DFT code, 4 runs (2 to 14 atoms): 18 to 151 s each on 8 vCPUs (AMD EPYC, AMD EPYC 9755, Intel Xeon).", "CCSD(T) of a molecule or a capped cluster in a triple-zeta basis, with MP2 in a quadruple-zeta one, in the DFT code, 2 runs (16 atoms): 230 to 265 s each on 16 vCPUs (AMD EPYC, Intel Xeon)."]}